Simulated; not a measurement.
{"formula": "Zr2CuAl2", "space_group": "C2/m", "property": "plasma frequency and Fermi velocity", "method": {"name": "r²SCAN", "program": "The DFT code and BoltzTraP2 26.3.1", "known_error": "In our tests on 28 metals, its plasma frequencies missed the measured ones by 13% in the median and were mostly too high, most of all in the magnets Fe and FeSn, at 1.7 and 2.6 times the measured."}, "notes": ["BoltzTraP2 interpolated the bands from 884 irreducible k-points. The sums over the Fermi surface are at 300 K, without spin–orbit coupling. The plasma frequency is Drude's, unscreened. All electrons are taken to have one mean free path λ, which isn't calculated. Correlations that make electrons heavier are left out."], "values": {"plasma_frequency_eV": 3.04, "rms_fermi_velocity_1e5_m_per_s": 3.78, "resistivity_times_mean_free_path_1e-16_ohm_m2": 20.7, "lowest_plasma_frequency_eV": 2.83, "highest_plasma_frequency_eV": 3.43, "resistivity_times_mean_free_path_along_best_axis_1e-16_ohm_m2": 16.1, "resistivity_times_mean_free_path_along_worst_axis_1e-16_ohm_m2": 24.4}, "structure": {"cell": {"a": 10.06, "b": 4.127, "c": 9.78, "beta": 117.23}, "sites": [["Zr", "4i", 0.0019, 0, 0.177], ["Zr", "4i", 0.1814, 0, 0.598], ["Cu", "4i", 0.2788, 0, 0.1565], ["Al", "4i", 0.3501, 0, 0.9389], ["Al", "4i", 0.4778, 0, 0.6202]], "relaxed_in": "r²SCAN", "starting_structure": "a calculated one from the Alexandria database"}, "ground_state": {"method": "r²SCAN", "program": "dft", "energy_above_hull_meV_per_atom": 48, "magnetic_order": "none"}, "notes_on_the_results": {"notes": ["The plasma frequency is 3.43 eV at 18° from c, 2.84 along b and 2.83 at 18° from the normal to the bc plane, with a root mean square of 3.04. On their own k-mesh, these sums have 0.45 states per eV and atom at the Fermi level.", "The resistivity times λ is 16.1 × 10⁻¹⁶ Ω m² at 17° from c, 23.9 at 17° from the normal to the bc plane and 24.4 along b, with a harmonic mean of 20.7."]}, "run_times": {"this_property": ["r²SCAN single point with band energies, 5 runs (10 atoms, 288 k-points): from 11 s (bands at 134 k-points) to 25 s (bands at 884 k-points) on 16 vCPUs (AMD EPYC), summing to 88 s.", "BoltzTraP2, band interpolation and Boltzmann transport, 3 runs (10 atoms, 7 bands): from 3 s (134 irreducible k-points) to 6 s (884 irreducible k-points) on 4 vCPUs (AMD EPYC), summing to 12 s.", "Together these used 24 vCPU-minutes."]}}